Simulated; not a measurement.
{"formula": "Ti3PtZn2", "space_group": "P4mm", "property": "magnetocrystalline anisotropy and orbital moments", "method": {"name": "r²SCAN with spin–orbit coupling, in the projected form, by second variation, summed by tetrahedra", "program": "dft", "known_error": "On 20 ferromagnetic metals in our tests, given their measured structures and orders, it had the measured easy direction for 16 and the anisotropy constant within a factor of two for 10, but another order can reverse its sign. r²SCAN has no unique form for spins that can tilt. On 60 random magnets with small cells, in the DFT code but with smearing, older PAW data and coarser k-meshes, the spin–orbit part in its multicollinear form, which we trust less, differed from the projected form's by a median of 21%, and had the other sign for 6. In the projected form, second variation came within 10% of self-consistent runs for 56 of the 58 of those that had both."}, "notes": ["With so heavy an element, second variation can be a third off a self-consistent result.", "The anisotropy is for 0 K, and includes the dipolar energy. We haven't tested the orbital moments against measurements."], "caution": "The crystal's structure or ground state is in some doubt; see the notes after the results.", "structure": {"cell": {"a": 3.236, "c": 8.918}, "sites": [["Ti", "1a", 0, 0, 0], ["Ti", "1a", 0, 0, 0.3414], ["Ti", "1b", 0.5, 0.5, 0.5242], ["Pt", "1b", 0.5, 0.5, 0.8514], ["Zn", "1a", 0, 0, 0.6877], ["Zn", "1b", 0.5, 0.5, 0.1754]], "relaxed_in": "r²SCAN", "starting_structure": "a calculated one from the Open Quantum Materials Database"}, "values": {"anisotropy_constant_MJ_per_m3": 0.23, "anisotropy_energy_meV_per_magnetic_atom": 0.14, "easy_axis": "c", "direction_is_clear_of_the_k_point_error": true, "orbital_moments_μB": {"spins along c": {"Ti3": -0.014, "Pt": 0.01}, "spins along a": {"Ti3": -0.011, "Pt": 0.007}}}, "ground_state": {"method": "r²SCAN", "program": "dft", "energy_above_hull_meV_per_atom": 84, "magnetic_order": "antiferromagnetic"}, "notes_on_the_results": {"notes": ["In the calculated order, spins are opposed in all of the Ti3–Ti3 pairs at 3.24 Å and in none at 4.58 Å. An element's sites are numbered as they come in the structure. The real crystal's pattern can be another.", "Spin–orbit coupling is added to the collinear state by second variation. In r²SCAN the spin moments within atomic spheres are Ti3 ±0.72, Pt ±0.03 μB.", "The easy axis is c. Spins at right angles to it, along a, cost 0.135 meV per magnetic atom more, so K = 0.232 MJ/m³, to within about 0.060 from the k-points and how they are summed.", "In meV per magnetic atom, the energy along a less that along c is made of +0.063 from spin–orbit coupling in second variation with smearing, +0.070 from removing the smearing and +0.003 from the dipolar fields between the atoms (without a sample's shape). Half the change in each element's spin–orbit energy is Ti +0.002, Pt +0.055, Zn +0.006. That splits what two elements cause together equally between them, and would add up to the first part if second order were exact. The shares leave out what removing the smearing adds, so they are at best a rough guide to which element causes the anisotropy.", "Orbital moments are means over a site's atoms, projected on orthogonalised (Löwdin) atomic orbitals, in second variation, and positive where parallel to the atom's spin.", "The dipolar part is summed over the spin density of the run without spin–orbit coupling. It leaves out each atom's field on itself, taking an atom to be all the points that lie nearest to it.", "In its projected form, r²SCAN sees the spin density only along the direction that is being tested, so a tilt of the spins away from that direction has no exchange field.", "The finest k-mesh has 5,832 points. The directions' energies are summed on it by tetrahedra, which have no smearing but converge more slowly with the k-mesh. The density, the spin and orbital moments and the elements' shares have a Gaussian smearing of 0.1 eV. The PAW data and the cutoff, of 627 eV, are the defaults of the DFT code.", "The remaining notes are on the crystal's structure and ground state.", "Only some starts reach its moments, and DFT often gives such a metal moments that the real one lacks, so this one's may not be real."]}, "run_times": {"this_property": ["r²SCAN single point (12 atoms, 216 k-points, spin-polarised): 68 s on 4 vCPUs (Intel Xeon).", "NumPy and SciPy, dipolar sum over the spin density: 10 s on 4 vCPUs (Intel Xeon).", "r²SCAN single point with force-theorem magnetic anisotropy, continued from the converged state, 2 runs (12 atoms, 216 k-points, spin-polarised): 7.8 min (1,728-point k-mesh for the non-self-consistent bands) and 18 min (5,832-point k-mesh for the non-self-consistent bands) on 4 vCPUs (Intel Xeon).", "Together these used 1.8 vCPU-hours."]}}